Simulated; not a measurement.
{"molecule": "SeH(NMe2)", "what": "The cross section and rate for the ionisation of (dimethylamido)hydridoselenium by electrons, with its polarisability, in the gas", "formula": "C2H7NSe", "ligands": {"NMe2": "dimethylamido"}, "about": "Each species is calculated as one molecule in vacuum, in its lowest form found. Molecules are chosen to fill series, and some have never been made.", "series": ["The ions of MH(NMe2), in the gas", "The ions of Se(NMe2)X, in the gas", "The ions of SeHX, in the gas", "The ions of SeH₂₋ₙ(NMe2)ₙ, in the gas"], "method": {"structure": "The lowest form found of the neutral, a singlet, from starts that the learned potential OrbMol-v2 proposed. It was relaxed in ωB97X-D3(BJ), in PySCF.", "cross_section": "The binary-encounter-Bethe (BEB) model of Kim and Rudd (Phys. Rev. A 50, 3954), a formula with no fitted constant, on the binding and kinetic energies of Hartree–Fock orbitals from PySCF 2.15.1. Those are in def2-TZVP. The level with the largest share (99%) of the orbital that ωB97X-D3(BJ)'s ion lacks is moved to ωB97M-V's vertical ionisation energy, as is any that lies above that, and the others keep Hartree–Fock's energies, which are often too deep. The rates depend strongly on those levels, so they're rougher than the peak. It's the total over all the ions that a collision gives, but leaves out excitation followed by autoionisation. Orbitals of like energies are listed together. Atoms beyond Ne have that basis uncontracted, and SBKJC core potentials, after Huo and Kim (Chem. Phys. Lett. 319, 576). Ionisation from those cores is left out.", "on_G₀W₀'s_levels": "The same sum, on ωB97X-D3(BJ)'s orbitals in that basis, with their binding energies from PySCF's G₀W₀ (density-fitted, by analytic continuation), and with no level moved. Each estimates a band of the photoelectron spectrum, without spin–orbit coupling, though beyond about 20 eV a real band often breaks up into satellites. Levels that DFT puts deeper than 40 eV only keep DFT's energies, and are marked so. A level's make-up is Löwdin's, in the free atoms' orbitals.", "dipole_and_polarisability": "ωB97M-V without its VV10 term, in PySCF, with all electrons in x2c-TZVPPall and diffuse functions. The polarisability is the electronic part alone, from the dipole in small static fields."}, "checks_against_measurements": ["On 13 measured peak cross sections of main-group molecules (etchants, CO2 and halides of Si, Ga, Ge and Sn), BEB on Hartree–Fock's levels is off by a mean of 1.54 Å² (20.6%), and it misses the limits that were set beforehand (20% in values, 50% in their differences, and 85% of those with the right sign). Its mean signed error is -9.8%, and its largest is 3.71 Å². Its differences between related molecules are 38% off, and 10 of the 11 that are clearly not zero have the right sign. On those 13, BEB on G₀W₀'s levels is off by 22.7%, and misses the limits too. On 7 more (alcohols, oxides of nitrogen and C2H2), which are too few to judge, the two are off by 12.5% and 20.6%, or 16.1% and 19.5% with a rough value for SiMe4.", "The rates, and the cross sections away from the peak, aren't checked.", "On 240 measured photoelectron bands up to 20 eV, of 50 small closed-shell molecules with no metal (matched in order), G₀W₀ is off by a mean of 0.24 eV (1.6%) and at most 1.0 eV, which passes the limit of 3% that was set beforehand. On 58 measured first bands of closed shells, many with heavy atoms, G₀W₀ is off by a mean of 0.15 eV (1.3%) and at most 0.5 eV, which passes the limit of 3% that was set beforehand. Radicals' aren't checked.", "On 16 measured polarisabilities (of hydrides, halides, three metallocenes and OsO4), ωB97M-V is off by a mean of 0.31 Å³ (3.6%), which passes the limit of 6% that was set beforehand, as do its trends. It had no case like this one, so this counts as unchecked."], "vertical_ionisation_energy_eV": {"ωB97M-V": 8.96, "PBE0-D3(BJ)": 8.84, "r²SCAN-D4": 8.7, "B2GP-PLYP-D3(BJ)": 8.97, "CCSD(T)": 9.06}, "Hartree–Fock_orbitals_[binding_eV,kinetic_eV,electrons]": [[9.3, 17.6, 2], [10.3, 41.4, 2, "moved to the ionisation energy"], [12.2, 25.3, 2], [14.2, 33.6, 2], [14.4, 25.3, 2], [15.0, 27.5, 2], [16.7, 34.0, 2], [17.2, 26.4, 4], [22.0, 34.1, 2], [25.6, 20.9, 2], [26.1, 37.2, 2], [33.2, 44.1, 2], [306.2, 435.9, 4], [423.9, 602.0, 2]], "BEB_cross_section_Å²": {"10 eV": 0.313, "12 eV": 1.06, "15 eV": 2.35, "20 eV": 5.0, "30 eV": 8.79, "50 eV": 11.8, "70 eV": 12.3, "100 eV": 11.8, "200 eV": 9.16, "500 eV": 5.28, "1000 eV": 3.18}, "its_peak": {"eV": 70, "Å²": 12.3}, "BEB_rate_coefficient_for_Maxwellian_electrons_m³_per_s": {"kT = 2 eV": {"value": 5.1e-16, "with_the_methods'_highest_and_lowest_ionisation_energies": [4.9e-16, 5.4e-16]}, "kT = 3 eV": {"value": 3.4e-15, "with_the_methods'_highest_and_lowest_ionisation_energies": [3.4e-15, 3.6e-15]}, "kT = 5 eV": {"value": 1.9e-14, "with_the_methods'_highest_and_lowest_ionisation_energies": [1.9e-14, 2e-14]}, "kT = 10 eV": {"value": 9.2e-14, "with_the_methods'_highest_and_lowest_ionisation_energies": [9.1e-14, 9.3e-14]}}, "on_G₀W₀'s_levels": {"G₀W₀_levels_[binding_eV,kinetic_eV,electrons,make-up]": [[9.0, 18.1, 2, "95% Se 4p"], [9.3, 42.8, 2, "66% N 2p, 23% H 1s"], [11.8, 26.5, 2, "48% Se 4p"], [13.4, 33.9, 2, "54% C 2p, 33% H 1s"], [13.7, 24.9, 2, "32% H 1s, 28% Se 4p"], [14.2, 28.1, 2, "59% C 2p, 37% H 1s"], [15.6, 35.0, 2, "46% C 2p, 29% N 2p"], [16.1, 26.6, 4, "42% C 2p, 24% H 1s"], [19.8, 36.5, 2, "32% H 1s"], [22.7, 20.6, 2, "52% Se 4s"], [23.2, 38.3, 2, "48% C 2s, 31% H 1s"], [28.4, 44.1, 2, "44% N 2s, 20% C 2s"], [280.2, 435.5, 4, "99% C 1s", "DFT's"], [392.7, 601.5, 2, "100% N 1s", "DFT's"]], "BEB_cross_section_Å²": {"10 eV": 0.325, "12 eV": 1.08, "15 eV": 2.55, "20 eV": 5.51, "30 eV": 9.67, "50 eV": 12.8, "70 eV": 13.3, "100 eV": 12.7, "200 eV": 9.79, "500 eV": 5.62, "1000 eV": 3.38}, "its_peak": {"eV": 68, "Å²": 13.3}, "BEB_rate_coefficient_for_Maxwellian_electrons_m³_per_s": {"kT = 2 eV": 5.3e-16, "kT = 3 eV": 3.7e-15, "kT = 5 eV": 2.1e-14, "kT = 10 eV": 1e-13}, "agreement": "Its first level, at 9.03 eV, is 1% above ωB97M-V's vertical ionisation energy without its spin–orbit shift. Its peak is 8% above that on Hartree–Fock's levels, and its rate at kT = 3 eV is 7% above theirs."}, "in_ωB97M-V": {"dipole_moment_D": 1.37, "mean_polarisability_Å³": 9.64}, "atoms_in_ωB97X-D3(BJ)_Å": "Se 0.000 0.000 0.000; H 0.644 0.163 -1.325; C 1.864 1.824 0.898; N 0.434 1.633 0.711; C -0.184 2.752 0.015; H 2.279 0.986 1.459; H 2.029 2.744 1.467; H 2.406 1.908 -0.058; H 0.228 2.894 -0.998; H -1.258 2.588 -0.067; H -0.009 3.667 0.588", "run_times": ["ωB97X-D3(BJ) relaxations of a neutral species, with its vibrations, and its single points in four functionals and with spin–orbit coupling, and its ions at that structure, its Hartree–Fock orbitals and its dipole in small fields, in PySCF (11 atoms): 605 s on 4 vCPUs (AMD EPYC).", "ωB97X-D3(BJ) single points of a neutral and its cation, with the neutral's Hartree–Fock orbitals and G0W0 levels, in PySCF (11 atoms): 93 s on 4 vCPUs (Intel Xeon)."]}